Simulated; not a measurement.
{"formula": "Rb6HgSe4", "space_group": "P6_3mc", "property": "band gap under pressure", "method": {"name": "r²SCAN+rVV10, from cells of slightly less and more volume with the shape and atoms relaxed, at 0 K", "program": "dft", "known_error": "In our tests of r²SCAN on nine mostly stiff crystals without moments, the gap's dE/d ln V was on average 1.0 eV from the measured one and its dE/dP 7 meV per GPa, though a soft crystal's error per GPa can be many times that."}, "notes": ["The slopes leave out spin–orbit coupling, which can change them.", "The remaining notes are on the crystal's structure and ground state.", "The gap in r²SCAN+rVV10 is typically 20 to 30% too narrow, by our tests."], "caution": "Some of these results are doubtful; see the notes after them.", "structure": {"cell": {"a": 10.73, "c": 8.102}, "sites": [["Rb", "6c", 0.1494, 0.8506, 0], ["Rb", "6c", 0.4756, 0.5244, 0.3185], ["Hg", "2b", "1/3", "2/3", 0.6949], ["Se", "2b", "1/3", "2/3", 0.0345], ["Se", "6c", 0.1931, 0.8069, 0.595]], "relaxed_in": "r²SCAN+rVV10", "starting_structure": "a calculated one from the Materials Project"}, "values": {"gap_slope_with_pressure_meV_per_GPa": 17.9, "gap_slope_with_log_volume_eV": -0.33, "least_direct_gap_slope_with_log_volume_eV": -0.33, "hydrostatic_bulk_modulus_GPa": 18.5}, "ground_state": {"method": "r²SCAN+rVV10", "program": "dft", "energy_above_hull_meV_per_atom": 0, "band_gap_eV": 1.63, "band_gap_with_spin_orbit_eV": 1.56, "magnetic_order": "none"}, "notes_on_the_results": {"notes": ["With 2% less and more volume (steps of 0.02 in ln V), and the shape and atoms relaxed, the pressure changes by +0.38 and −0.36 GPa, which is a bulk modulus of 18.5 GPa. Each 1% of volume changes a by 0.15% and c by 0.69%.", "The r²SCAN+rVV10 gap changes by +6 meV when squeezed and by −7 meV when stretched, so dE/d ln V is −0.33 eV and dE/dP is 17.9 meV per GPa.", "The gap stays direct, so the least direct gap has nearly the same slope.", "A slope of under 1 eV in the volume is within the method's error, so even its sign is unsure."]}, "run_times": {"this_property": ["r²SCAN+rVV10 relaxation in a fixed cell, 7 runs (22 atoms, 80 k-points): from 19 s (1 step) to 43 s (4 steps) on 16 vCPUs (AMD EPYC), summing to 3.5 min.", "r²SCAN+rVV10 single point with band energies, 3 runs (22 atoms, 3×3×3 k-mesh, bands at 18 k-points): 15 to 20 s each on 16 vCPUs (AMD EPYC), summing to 53 s.", "Together these used 70 vCPU-minutes."]}}